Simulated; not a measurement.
{"formula": "Lu2Ge2O7", "space_group": "P-1", "property": "orbital make-up of the electronic states", "method": {"name": "r²SCAN, with Löwdin's projections of the states", "program": "our DFT code", "known_error": "In our tests on 61 crystals, our DFT code and VASP agreed within 0.05 eV on a centre and 1 point on a share nine times in ten, but another choice of orbitals often changes a share by 10 to 60% of itself, and typically moves a centre by 0.1 eV, or by 0.3 for an early metal's d and 0.7 for a metal's p."}, "notes": ["Our DFT code projects the states on free atoms' orbitals, made orthogonal by Löwdin's method, and our own script averages over energy, so counts and shares are approximate.", "A shell's centre is the mean energy of the middle 80% of its filled states, over all its element's atoms, and its marks are the means around their 10% and 90% points. Its count includes its share of the bonds, so a formally empty shell has one too.", "What a shell has below the lowest energy that is counted, as in the 2s bands of N, O and F, is left out, so its count can be short.", "Energies are from the valence-band top, and states are counted down to −12 eV, or −17 for Ge 4s. A shell may have gaps between its marks, so its centre is a mean and needn't be a level. Weight in a distant band can pull a mark far out, and the centre too.", "The shares of the highest filled and the lowest empty state are means over any states that are degenerate with them. Those within 0.3 eV can differ, since a flatter band nearby can outweigh that state.", "The d shell of Lu is wide enough to take in part of the neighbours' states, so its weight in the filled states can be too high.", "r²SCAN puts Lu's filled 4f levels too high, so their centre is too shallow, and their share of the highest filled states can be too high.", "These states are calculated without spin–orbit coupling, which would split Lu 4f.", "The remaining notes are on the crystal's structure and ground state.", "The gap in r²SCAN is typically 20 to 30% too narrow, by our tests."], "caution": "Some of these results are doubtful; see the notes after them.", "structure": {"cell": {"a": 6.777, "b": 6.727, "c": 11.881, "alpha": 94.25, "beta": 95.23, "gamma": 93.21}, "sites": [["Lu", "2i", 0.0313, 0.3315, 0.116], ["Lu", "2i", 0.0834, 0.0819, 0.3701], ["Lu", "2i", 0.311, 0.8262, 0.1277], ["Lu", "2i", 0.3604, 0.2603, 0.6264], ["Ge", "2i", 0.1548, 0.6132, 0.3892], ["Ge", "2i", 0.1717, 0.1495, 0.8888], ["Ge", "2i", 0.4177, 0.7628, 0.6249], ["Ge", "2i", 0.491, 0.6721, 0.85], ["O", "2i", 0.0028, 0.3382, 0.9144], ["O", "2i", -0.0006, 0.0266, 0.1905], ["O", "2i", 0.0323, 0.2278, 0.5727], ["O", "2i", 0.0715, 0.3922, 0.3088], ["O", "2i", 0.2416, 0.94, 0.618], ["O", "2i", 0.2321, 0.0958, 0.0286], ["O", "2i", 0.3014, 0.7791, 0.3173], ["O", "2i", 0.3026, 0.7272, 0.9341], ["O", "2i", 0.3041, 0.5646, 0.511], ["O", "2i", 0.3243, 0.4838, 0.1146], ["O", "2i", 0.3715, 0.2186, 0.8181], ["O", "2i", 0.3724, 0.5606, 0.715], ["O", "2i", 0.3794, 0.1725, 0.4492], ["O", "2i", 0.4267, 0.1287, 0.2302]], "relaxed_in": "r²SCAN", "starting_structure": "a calculated one from the Open Quantum Materials Database"}, "values": {"filled_shells": {"Lu 5d": {"electrons_per_atom": 1.1, "centre_eV": -2.8, "lower_mark_eV": -5.2, "upper_mark_eV": -1.0}, "Lu 4f": {"electrons_per_atom": 14.0, "centre_eV": -1.73, "lower_mark_eV": -2.1, "upper_mark_eV": -1.2}, "Ge 4s": {"electrons_per_atom": 0.5, "centre_eV": -6.82, "lower_mark_eV": -7.8, "upper_mark_eV": -4.9}, "Ge 4p": {"electrons_per_atom": 1.0, "centre_eV": -3.89, "lower_mark_eV": -5.0, "upper_mark_eV": -2.0}, "O 2p": {"electrons_per_atom": 5.0, "centre_eV": -2.23, "lower_mark_eV": -5.1, "upper_mark_eV": -0.4}}, "shares_within_0.3_eV_of_the_valence_band_top_percent": {"O 2p": 91, "Lu 4f": 6, "Lu 5d": 1, "the rest": 2}, "shares_within_0.3_eV_of_the_conduction_band_bottom_percent": {"Ge 4s": 23, "O 2p": 13, "Ge 4p": 3, "Lu 5d": 2, "the rest": 60}, "shares_of_the_highest_filled_state_percent": {"O 2p": 94, "Lu 4f": 3, "Lu 5d": 1, "the rest": 1}, "shares_of_the_lowest_empty_state_percent": {"Ge 4s": 22, "O 2p": 10, "Ge 4p": 2, "Lu 5d": 1, "the rest": 65}}, "ground_state": {"method": "r²SCAN", "program": "our DFT code", "energy_above_hull_meV_per_atom": 52, "magnetic_order": "none"}, "notes_on_the_results": {"notes": ["The rest of the states lies in shells that aren't named, such as most elements' outer s, or in no orbital, as between the atoms. At the conduction-band bottom it is so large that the named shells are a poor description. Most metals' empty p shells aren't projected on, so their neighbours' counts and shares take in part of that weight.", "The remaining notes are on the crystal's structure and ground state.", "The crystal lies 52 meV per atom above another structure of this formula, one built by analogy with a form of Ho₂Ge₂O₇, in space group Fd-3m.", "Another structure of this formula, a measured one (COD 1563634) in space group P4_12_12, lies 34 meV per atom below the crystal."]}, "run_times": {"this_property": ["Our DFT code, r²SCAN single point with density of states (44 atoms, 48 k-points, 405-point k-mesh for the density of states): 6.6 min on 16 vCPUs (AMD EPYC)."]}}